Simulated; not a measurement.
{"reaction": "[Co(C₃H₄N₂)(H₂O)₅]²⁺ + C₃H₄N₂ ⇌ [Co(C₃H₄N₂)₂(H₂O)₄]²⁺ + H₂O", "what": "Binding of C₃H₄N₂, to give Co(II) with 2 × imidazole, at a net charge of +2", "ligand": {"name": "imidazole", "as_a_neutral_molecule": "C₃H₄N₂", "SMILES_without_its_movable_protons,_and_with_its_donors_numbered": "c1c[n-:1]c[n:2]1"}, "about": "An equilibrium in water at 25 °C and infinite dilution, of the sort that decides what wet etches, cleans and polishes dissolve and keep in solution. A complex here has one central atom, and is given in its lowest form found, with whatever number of bound waters that has. Ions and ligands are crossed to fill series, so many of these species would really precipitate, polymerise or react further, or form too slowly to be seen, and none of that is considered.", "series": ["Binding of C₃H₄N₂, to give M(II) with 2 × imidazole, at a net charge of +2", "Binding of L, with a charge of 0, to give Co(II) with 2 × L, at a net charge of +2", "Binding of C₃H₄N₂, to give Co(II) with n × imidazole, at a net charge of +2"], "method": {"solvent": "There are two models of the water, both inside a continuum. The fuller one gives each solute 12 explicit outer waters, beyond any that are bound to its centre. The other has no outer waters. The continuum has no hydrogen bonds, and hydrates small or highly charged ions too weakly, so without outer waters a reaction that neutralises charge is often too favourable by many powers of ten.", "structures": "The learned potential OrbMol-v2, with a cheap continuum and corrections from DFT, searched the number of bound waters, the donors, the protons' places, the shape and the conformation. The lowest forms were then relaxed in B3LYP-D4 by PySCF, in C-PCM water with SMD's radii, with def2-SVP on H to F, def2-TZVP on heavier atoms (less the main groups' f functions), and diffuse functions on N, chalcogens and halogens. They were ranked by their free energy in ωB97M-V, the main method, less 8 kJ/mol for each bound water, which is our estimate of its gain from outer waters. The lowest was given outer waters, as were any close second and any likely form with one or two more bound waters, which may last only among outer ones. The lowest of those was then taken, by that method and the potential's vibrations, or by DFT's own where those were in doubt. It's used in every method. The model with no outer waters uses the form from which that cluster was begun, which needn't be its own lowest. Except under its clusters, a species is described below as it is with no outer waters.", "outer_waters": "The learned potential searched about 250 arrangements of the outer waters on that form, and B3LYP-D4 relaxed the whole of the likeliest cluster in which the solute keeps its protons and ligands. Its vibrations are from one-sided differences of DFT's forces, less the potential's estimate of their anharmonic error. A solute X has the chemical potential of X(H₂O)₁₂, less that of (H₂O)₁₂ at a twelfth of the liquid's concentration. One minimum so stands for the liquid's many arrangements. Bound waters may come off as it relaxes, which leaves more than 12 outer ones, and those further ones are subtracted at water's own chemical potential. The solute's conformation isn't searched again among the waters, so it may keep an inner hydrogen bond that they would really open. A free ligand, or an ion with only water's ligands, usually has the mean of two or three independent searches. Any CCSD(T) value with outer waters is ωB97M-V's, plus what CCSD(T) changes in the reaction without them, in which each proton is for this counted as H₃O⁺ less H₂O. There is none if a species has another form among the waters.", "free_energies": "All methods share the terms for nuclear motion: a rigid rotor with B3LYP-D4's unscaled harmonic vibrations, from differences of its forces, with Grimme's free-rotor entropy for modes under about 100 cm⁻¹. Small imaginary wavenumbers, which waters' nearly free turns often give, count as real. The terms include the spin's multiplicity and the symmetry number, which for a complex and its clusters is that of its donors on the nearest ideal polyhedron, halved if it's chiral and its ligand isn't. A linear complex has the whole molecule's, if that is larger. Other forms, conformers and orbital degeneracy aren't counted. Solutes are at 1 mol/L, and water is the pure liquid.", "energies": "Final energies are single points by PySCF, in the def2-TZVPD basis with density fitting, in SMD's continuum of water at 25 °C, with SMD18's radii for Br and I and at least 2 Å for each metal. Elements past Kr have def2's scalar-relativistic core potentials, and there is no other relativity, no spin–orbit coupling and no counterpoise correction. The second continuum is C-PCM, with 1.2 times the van der Waals radii (1.32 Å for H, and at least 2.4 Å for metals) and no surface tensions. The values in a vacuum are on the same structures. There most ions with two or more negative charges don't bind their last electrons, which only the basis holds in. Open shells are unrestricted. Several fillings of the centre's open shell were tried where its levels lie close.", "water": "With outer waters, a water molecule's chemical potential is the step from (H₂O)₁₂ to (H₂O)₁₃, by the means of about 16 searches of each. Without them, it's that of one molecule in the continuum, at 55.34 mol/L.", "properties": "Charges, spins and Wiberg's bond orders are of ωB97M-V's orbitals in SMD, in intrinsic atomic orbitals that are built on the free atoms' Hartree–Fock orbitals. The frontier levels are that calculation's too, where the lowest empty one is often a diffuse state, and the dipole is about the centre of mass.", "tests": "Of 464 species that were searched again with twice the starts, 13 came out over 14 kJ/mol lower with outer waters, which is 2.5 powers of ten in a constant, and 13 as much higher. The largest fall was 25 kJ/mol. Of 925 searches of outer waters on ions that had several, 1 ended over 25 kJ/mol above their middle one, or the lower of two. Such a stray is left out, but wouldn't be noticed in a complex with a ligand, which nearly always has only one. In 189 reactions with no outer waters, ωB97M-V/def2-QZVPPD was 2.9 kJ/mol from the main method on average (4.2% of their free energies' mean size). In 189 reactions with no outer waters, ωB97M-V by Psi4 was 0.9 kJ/mol from the main method on average (1.3% of their free energies' mean size).", "runs": "The runs below include those on rival forms, whose warnings needn't apply to the forms that are used."}, "results": [{"model": "with 12 outer waters", "equation": "[Co(C₃H₄N₂)(H₂O)₅]²⁺ + C₃H₄N₂ ⇌ [Co(C₃H₄N₂)₂(H₂O)₄]²⁺ + H₂O", "known_error": "Against 553 binding constants that were measured, or follow from measured constants, ωB97M-V's values with 12 outer waters were 2.5 powers of ten off on average (50% of their mean size), with a mean error of +1.8. The other methods' average misses were: PBE0-D3(BJ) 3.3, r²SCAN-D4 2.9, CCSD(T) 2.5 (on 131). Between like-charged cases that differ only in the ion or the ligand, the 2741 changes were off by 67% of their measured mean size, and 92% of the 1754 of a power of ten or more had the right sign. Within one oxidation state, the 2708 changes were off by 67% of their measured mean size, and 92% of the 1736 of a power of ten or more had the right sign. The check of ωB97M-V, whose marks were 2 powers of ten, 50% and 85%, was missed. For the 270 with a ligand that we class, like this one, as binding by one donor, the mean error was +0.3, with a standard deviation of 1.9. For the 78 with this case's charges, the mean error was +2.4, with a standard deviation of 1.8. For the 52 with this ion, the mean error was +2.8, with a standard deviation of 2.4. For the 24 with this ligand, the mean error was +1.0, with a standard deviation of 1.2.", "scatter": "Independent searches of one solute's outer waters scatter by about 6 kJ/mol, which here is a standard deviation of about 1.5 in the value.", "log₁₀ K of binding": {"ωB97M-V": 3.1, "PBE0-D3(BJ)": 1.9, "r²SCAN-D4": 1.9}, "agreement": "The 3 methods agree in sign, and span 1.2, or 39% of ωB97M-V's value. They share the structures and the model of the water, whose errors aren't in that spread."}, {"model": "with no outer waters", "equation": "[Co(C₃H₄N₂)(H₂O)₅]²⁺ + C₃H₄N₂ ⇌ [Co(C₃H₄N₂)₂(H₂O)₄]²⁺ + H₂O", "known_error": "Against 553 binding constants that were measured, or follow from measured constants, ωB97M-V's values with no outer waters were 9.3 powers of ten off on average (185% of their mean size), with a mean error of +9.3. The other methods' average misses were: PBE0-D3(BJ) 10.0, r²SCAN-D4 10.1, LC-ωPBE-D3(BJ) 10.4, CCSD(T) 9.1 (on 188). Between like-charged cases that differ only in the ion or the ligand, the 2741 changes were off by 121% of their measured mean size, and 93% of the 1754 of a power of ten or more had the right sign. Within one oxidation state, the 2708 changes were off by 120% of their measured mean size, and 93% of the 1736 of a power of ten or more had the right sign. The check of ωB97M-V, whose marks were 2 powers of ten, 50% and 85%, was missed. For the 270 with a ligand that we class, like this one, as binding by one donor, the mean error was +6.9, with a standard deviation of 5.1. For the 78 with this case's charges, the mean error was +4.3, with a standard deviation of 3.5. For the 52 with this ion, the mean error was +7.8, with a standard deviation of 5.1. For the 24 with this ligand, the mean error was +1.2, with a standard deviation of 1.1.", "log₁₀ K of binding": {"ωB97M-V": 3.5, "PBE0-D3(BJ)": 3.9, "r²SCAN-D4": 3.7, "LC-ωPBE-D3(BJ)": 4.6}, "agreement": "The 4 methods agree in sign, and span 1.1, or 31% of ωB97M-V's value. They share the structures and the model of the water, whose errors aren't in that spread.", "in_another_continuum": {"ωB97M-V in C-PCM": 5.7}}], "free_energy's_parts_kJ_per_mol": {"ωB97M-V energy in a vacuum": -131.5, "ωB97M-V SMD solvation": 98.0, "B3LYP-D4 nuclear motion, with spin and symmetry": 13.5, "total with no outer waters": -20.1, "ωB97M-V change to the model with outer waters": 2.5, "total with 12 outer waters": -17.5}, "species": [{"species": "[Co(C₃H₄N₂)(H₂O)₅]²⁺", "spin": "quartet", "spins_tried": ["quartet"], "ωB97M-V_⟨S²⟩": 3.755, "coordination_number": 6, "shape": "octahedral", "opposite_each_other": ["H₂O and H₂O", "H₂O and H₂O", "H₂O and ring N of C₃H₄N₂"], "bonds_to_the_centre": [{"donor": "ring N of C₃H₄N₂", "B3LYP-D4_lengths_Å": [2.065], "ωB97M-V_bond_orders": [0.24]}, {"donor": "H₂O", "B3LYP-D4_lengths_Å": [2.133, 2.133, 2.148, 2.154, 2.155], "ωB97M-V_bond_orders": [0.15, 0.15, 0.15, 0.15, 0.15]}], "ωB97M-V_charges_e": {"Co": 1.42, "C₃H₄N₂": 0.14, "H₂O, on average": 0.09}, "ωB97M-V_spin_on_the_centre": 2.79, "the_ligands'_movable_protons_are_on": {"ring N": 1}, "most_positive_proton": {"on": "O", "ωB97M-V_charge_e": 0.434, "B3LYP-D4_bond_length_Å": 0.971}, "ωB97M-V_levels_eV": {"highest filled": -9.318, "lowest empty": 0.404}, "ωB97M-V_dipole_D": 9.57, "ωB97M-V_SMD_solvation_energy_kJ_per_mol": -842.6, "B3LYP-D4_zero_point_energy_kJ_per_mol": 514.0, "symmetry_number": 4, "searched": {"relaxations by the learned potential": 528, "constitutions ranked by DFT": 14, "forms that DFT began to relax": 19}, "other_forms": [{"form": "[Co(C₃H₄N₂)(H₂O)₄]²⁺", "spin": "quartet", "shape": "trigonal bipyramidal", "donors": {"ring N of C₃H₄N₂": 1, "H₂O": 4}, "the_ligands'_movable_protons_are_on": {"ring N": 1}, "free_energy_above_it_with_no_outer_waters_kJ_per_mol": {"ωB97M-V": 22.6, "PBE0-D3(BJ)": 17.9, "r²SCAN-D4": 22.6, "LC-ωPBE-D3(BJ)": 16.5}}], "its_clusters_with_outer_waters": [{"hydrogen_bonds_given_to_the_outer_waters": 10, "hydrogen_bonds_taken_from_them": 4, "ωB97M-V_charge_on_them_e": 0.48, "B3LYP-D4_bonds_to_the_centre_Å": {"ring N of C₃H₄N₂": [2.089], "H₂O": [2.097, 2.122, 2.185, 2.19, 2.195]}, "ωB97M-V_chemical_potential_less_that_with_no_outer_waters_kJ_per_mol": -16.1}]}, {"species": "C₃H₄N₂", "spin": "singlet", "the_ligands'_movable_protons_are_on": {"ring N": 1}, "most_positive_proton": {"on": "N", "ωB97M-V_charge_e": 0.364, "B3LYP-D4_bond_length_Å": 1.018}, "ωB97M-V_most_negative_donor's_charge_e": -0.49, "ωB97M-V_levels_eV": {"highest filled": -8.855, "lowest empty": 1.302}, "ωB97M-V_dipole_D": 5.42, "ωB97M-V_SMD_solvation_energy_kJ_per_mol": -39.2, "B3LYP-D4_zero_point_energy_kJ_per_mol": 186.9, "symmetry_number": 1, "searched": {"relaxations by the learned potential": 132, "constitutions ranked by DFT": 1, "forms that DFT began to relax": 1}, "its_clusters_with_outer_waters": [{"hydrogen_bonds_given_to_the_outer_waters": 1, "hydrogen_bonds_taken_from_them": 1, "ωB97M-V_charge_on_them_e": -0.06, "ωB97M-V_chemical_potential_less_that_with_no_outer_waters_kJ_per_mol": 12.3}, {"hydrogen_bonds_given_to_the_outer_waters": 1, "hydrogen_bonds_taken_from_them": 2, "ωB97M-V_charge_on_them_e": -0.07, "ωB97M-V_chemical_potential_less_that_with_no_outer_waters_kJ_per_mol": 14.3}, {"hydrogen_bonds_given_to_the_outer_waters": 1, "hydrogen_bonds_taken_from_them": 2, "ωB97M-V_charge_on_them_e": -0.08, "ωB97M-V_chemical_potential_less_that_with_no_outer_waters_kJ_per_mol": 11.4}]}, {"species": "[Co(C₃H₄N₂)₂(H₂O)₄]²⁺", "spin": "quartet", "spins_tried": ["quartet"], "ωB97M-V_⟨S²⟩": 3.755, "coordination_number": 6, "shape": "octahedral", "opposite_each_other": ["H₂O and H₂O", "H₂O and ring N of C₃H₄N₂", "H₂O and ring N of C₃H₄N₂"], "bonds_to_the_centre": [{"donor": "ring N of C₃H₄N₂", "B3LYP-D4_lengths_Å": [2.073, 2.086], "ωB97M-V_bond_orders": [0.23, 0.23]}, {"donor": "H₂O", "B3LYP-D4_lengths_Å": [2.152, 2.18, 2.184, 2.19], "ωB97M-V_bond_orders": [0.15, 0.14, 0.14, 0.13]}], "ωB97M-V_charges_e": {"Co": 1.4, "C₃H₄N₂, on average": 0.14, "H₂O, on average": 0.08}, "ωB97M-V_spin_on_the_centre": 2.78, "the_ligands'_movable_protons_are_on": {"ring N": 2}, "most_positive_proton": {"on": "O", "ωB97M-V_charge_e": 0.431, "B3LYP-D4_bond_length_Å": 0.971}, "ωB97M-V_levels_eV": {"highest filled": -9.269, "lowest empty": 0.493}, "ωB97M-V_dipole_D": 8.17, "ωB97M-V_SMD_solvation_energy_kJ_per_mol": -753.0, "B3LYP-D4_zero_point_energy_kJ_per_mol": 639.4, "symmetry_number": 2, "searched": {"relaxations by the learned potential": 220, "constitutions ranked by DFT": 9, "forms that DFT began to relax": 9}, "other_forms": [{"form": "[Co(C₃H₄N₂)₂(H₂O)₃]²⁺", "spin": "quartet", "shape": "trigonal bipyramidal", "donors": {"ring N of C₃H₄N₂": 2, "H₂O": 3}, "the_ligands'_movable_protons_are_on": {"ring N": 2}, "free_energy_above_it_with_no_outer_waters_kJ_per_mol": {"ωB97M-V": 18.2, "PBE0-D3(BJ)": 12.6, "r²SCAN-D4": 16.8, "LC-ωPBE-D3(BJ)": 11.0}}, {"form": "[Co(C₃H₄N₂)₂(H₂O)₂]²⁺", "spin": "quartet", "shape": "tetrahedral", "donors": {"ring N of C₃H₄N₂": 2, "H₂O": 2}, "the_ligands'_movable_protons_are_on": {"ring N": 2}, "free_energy_above_it_with_no_outer_waters_kJ_per_mol": {"ωB97M-V": 24.7, "PBE0-D3(BJ)": 12.5, "r²SCAN-D4": 23.8, "LC-ωPBE-D3(BJ)": 9.6}}], "B3LYP-D4_harmonic_wavenumbers_cm⁻¹": "17 22 32 42 50 76 80 89 101 103 115 129 134 138 147 158 174 183 198 202 218 250 278 291 307 365 373 384 392 501 521 534 539 613 614 654 658 686 687 763 767 859 861 892 896 932 933 957 959 1074 1076 1098 1102 1137 1140 1198 1199 1280 1282 1373 1376 1454 1456 1533 1536 1575 1577 1577 1578 1584 1584 3271 3276 3281 3284 3291 3293 3596 3596 3752 3753 3755 3756 3829 3830 3832 3834", "B3LYP-D4_atoms_Å": "Co 0.000 0.000 0.000; C -0.796 4.137 0.621; C 0.012 3.028 0.635; N -0.720 1.931 0.220; C -1.947 2.367 -0.041; N -2.028 3.693 0.191; H -0.611 5.177 0.873; H 1.060 2.947 0.909; H -2.782 1.764 -0.391; C 4.036 1.147 -0.856; C 3.012 0.850 0.008; N 1.895 0.490 -0.722; C 2.236 0.569 -2.003; N 3.521 0.963 -2.119; H 5.061 1.466 -0.688; H 3.003 0.871 1.094; H 1.592 0.356 -2.853; O -1.922 -0.742 0.744; O 0.583 -2.105 -0.024; O 0.739 0.061 2.050; O -0.856 -0.269 -1.956; H -0.516 -1.031 -2.452; H -1.942 -1.699 0.907; H 0.042 -2.681 -0.587; H 0.037 0.174 2.710; H 4.019 1.100 -2.997; H -1.820 -0.382 -1.939; H -2.218 -0.337 1.574; H -2.862 4.265 0.066; H 1.497 -2.245 -0.321; H 1.228 -0.729 2.329", "its_clusters_with_outer_waters": [{"hydrogen_bonds_given_to_the_outer_waters": 9, "hydrogen_bonds_taken_from_them": 3, "ωB97M-V_charge_on_them_e": 0.41, "B3LYP-D4_bonds_to_the_centre_Å": {"ring N of C₃H₄N₂": [2.073, 2.095], "H₂O": [2.151, 2.181, 2.201, 2.239]}, "ωB97M-V_chemical_potential_less_that_with_no_outer_waters_kJ_per_mol": -10.0}], "the_first_cluster's_B3LYP-D4_atoms_Å": "Co 0.000 0.000 0.000; C -0.657 4.186 0.429; C 0.129 3.059 0.452; N -0.643 1.968 0.105; C -1.868 2.428 -0.125; N -1.915 3.761 0.061; H -0.436 5.230 0.634; H 1.185 2.960 0.690; H -2.726 1.830 -0.421; C 4.090 0.577 -1.149; C 3.101 0.346 -0.225; N 1.876 0.354 -0.861; C 2.116 0.585 -2.145; N 3.443 0.727 -2.354; H 5.171 0.648 -1.059; H 3.188 0.176 0.844; H 1.372 0.658 -2.933; O -1.869 -0.568 1.094; O 0.497 -2.123 0.045; O 0.853 0.223 2.016; O -0.945 -0.293 -1.910; H -0.558 -1.026 -2.452; H -1.815 -1.426 1.594; H -0.271 -2.662 -0.256; H 0.139 0.627 2.552; H 3.882 0.911 -3.254; H -1.888 -0.544 -1.776; H -1.962 0.117 1.791; H -2.751 4.359 -0.056; H 0.706 -2.393 0.974; H 0.986 -0.677 2.397; O -4.181 5.461 -0.236; H -4.932 5.218 0.328; H -4.549 5.481 -1.134; O -3.692 -2.948 4.531; H -4.404 -2.305 4.384; H -3.345 -2.727 5.410; O 0.907 -2.425 2.694; H -0.039 -2.652 2.861; H 1.464 -3.084 3.171; O 0.035 -2.443 -3.264; H 0.079 -2.496 -4.230; H 0.949 -2.619 -2.924; O -3.342 -1.254 -1.041; H -4.275 -1.018 -1.152; H -3.056 -0.919 -0.157; O -1.677 -5.068 0.963; H -2.463 -5.634 0.933; H -1.660 -4.600 0.096; O 2.349 -2.782 -1.881; H 1.798 -2.560 -1.092; H 2.610 -3.707 -1.754; O -1.610 -3.447 -1.240; H -2.329 -2.779 -1.215; H -1.118 -3.265 -2.069; O -1.503 1.316 3.117; H -1.797 1.224 4.036; H -1.588 2.261 2.912; O 2.557 -4.220 3.985; H 2.468 -5.127 3.653; H 2.382 -4.292 4.937; O -1.760 -2.844 2.559; H -1.820 -3.683 2.040; H -2.448 -2.891 3.263; O -0.963 2.115 -3.352; H -0.937 1.265 -2.861; H -0.726 1.879 -4.261"}], "run_times": ["a search by a learned potential (OrbMol-v2, with a cheap continuum), with single points by B3LYP-D4 in C-PCM water in PySCF, 4 runs (3 to 25 atoms): 18 to 561 s each on 8 vCPUs (AMD EPYC, Intel Xeon).", "relaxation of the likeliest forms by B3LYP-D4 in C-PCM water, in PySCF, 3 runs (25 to 31 atoms): 1,679 to 2,349 s each on 16 vCPUs (AMD EPYC, Intel Xeon).", "a search by a learned potential (OrbMol-v2, with a cheap continuum), with single points and forces by B3LYP-D4 in C-PCM water in PySCF (28 atoms): 677 s on 8 vCPUs (Intel Xeon).", "relaxation of the likeliest forms by B3LYP-D4 in C-PCM water, in PySCF (22 atoms): 392 s on 8 vCPUs (AMD EPYC).", "relaxation of the likeliest forms by B3LYP-D4 in C-PCM water, in PySCF, 2 runs (3 to 9 atoms): 17 to 33 s each on 4 vCPUs (AMD EPYC).", "vibrations by B3LYP-D4 in C-PCM water, in PySCF, 2 runs (3 to 9 atoms): 5 to 77 s each on 4 vCPUs (AMD EPYC).", "def2-TZVPD single points in PySCF, in four functionals in SMD water, and in ωB97M-V also in C-PCM and a vacuum, 8 runs (3 to 25 atoms): 11 to 2,202 s each on 4 vCPUs (AMD EPYC, Intel Xeon).", "vibrations by B3LYP-D4 in C-PCM water, in PySCF, 3 runs (22 to 25 atoms): 640 to 1,185 s each on 16 vCPUs (AMD EPYC).", "a search of outer waters by a learned potential (OrbMol-v2, with a cheap continuum), 5 runs (45 to 67 atoms): 758 to 1,434 s each on 32 vCPUs (AMD EPYC, Intel Xeon).", "relaxation with outer waters by B3LYP-D4 in C-PCM water, in PySCF, 2 runs (61 to 67 atoms): 1,623 to 2,573 s each on 32 vCPUs (AMD EPYC).", "vibrations with outer waters by B3LYP-D4 in C-PCM water, in PySCF, 14 runs (45 to 67 atoms): 1,220 to 4,564 s each on 32 vCPUs (AMD EPYC, Intel Xeon).", "def2-TZVPD single points in PySCF, in three functionals in SMD water, 2 runs (61 to 67 atoms): 1,400 to 3,121 s each on 32 vCPUs (AMD EPYC, Intel Xeon).", "relaxation with outer waters by B3LYP-D4 in C-PCM water, in PySCF, 3 runs (45 atoms): 362 to 389 s each on 16 vCPUs (AMD EPYC, Intel Xeon).", "def2-TZVPD single points in PySCF, in three functionals in SMD water, 3 runs (45 atoms): 519 to 800 s each on 16 vCPUs (AMD EPYC, Intel Xeon).", "a search by a learned potential (OrbMol-v2, with a cheap continuum), with single points and forces by B3LYP-D4 in C-PCM water in PySCF (31 atoms): 1,058 s on 16 vCPUs (AMD EPYC).", "def2-TZVPD single points in PySCF, in four functionals in SMD water, and in ωB97M-V also in C-PCM and a vacuum, 3 runs (28 to 31 atoms): 821 to 1,286 s each on 8 vCPUs (AMD EPYC).", "vibrations by B3LYP-D4 in C-PCM water, in PySCF, 2 runs (28 to 31 atoms): 1,022 to 1,101 s each on 32 vCPUs (AMD EPYC)."]}